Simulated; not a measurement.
{"formula": "Li2PtI6", "space_group": "R-3", "property": "orbital make-up of the electronic states", "method": {"name": "r²SCAN+rVV10, with Löwdin's projections of the states", "program": "our DFT code", "known_error": "In our tests on 61 crystals, our DFT code and VASP agreed within 0.05 eV on a centre and 1 point on a share nine times in ten, but another choice of orbitals often changes a share by 10 to 60% of itself, and typically moves a centre by 0.1 eV, or by 0.3 for an early metal's d and 0.7 for a metal's p."}, "notes": ["Our DFT code projects the states on free atoms' orbitals, made orthogonal by Löwdin's method, and our own script averages over energy, so counts and shares are approximate.", "A shell's centre is the mean energy of the middle 80% of its filled states, over all its element's atoms, and its marks are the means around their 10% and 90% points. Its count includes its share of the bonds, so a formally empty shell has one too.", "Energies are from the valence-band top, and states are counted down to −12 eV, or −17 for I 5p. A shell may have gaps between its marks, so its centre is a mean and needn't be a level. Weight in a distant band can pull a mark far out, and the centre too.", "The shares of the highest filled and the lowest empty state are means over any states that are degenerate with them. Those within 0.3 eV can differ, since a flatter band nearby can outweigh that state.", "The rest of the states lies in shells that aren't named, such as most elements' outer s, or in no orbital, as between the atoms. Most metals' empty p shells aren't projected on, so their neighbours' counts and shares take in part of that weight.", "These states are calculated without spin–orbit coupling, which would split I 5p and Pt 5d.", "The remaining notes are on the crystal's structure and ground state.", "In our tests on compounds of Rh, Ir, Pd, Pt or Au with oxygen or a halogen, the gap in r²SCAN+rVV10 was typically 30 to 50% narrower than HSE06's, which may itself be too wide.", "With spin–orbit coupling a gap in r²SCAN+rVV10 is usually too narrow, so it needn't be nearer the real one than the gap without."], "structure": {"cell": {"a": 7.084, "c": 19.697}, "sites": [["Li", "6c", 0, 0, 0.3303], ["Pt", "3a", 0, 0, 0], ["I", "18f", 0.0098, 0.313, 0.0802]], "relaxed_in": "r²SCAN+rVV10", "starting_structure": "a calculated one, made by putting other elements into a structure from the Materials Project or the Crystallography Open Database and relaxing it with the learned potential PET-OMat"}, "values": {"filled_shells": {"Pt 5d": {"electrons_per_atom": 8.7, "centre_eV": -3.56, "lower_mark_eV": -4.5, "upper_mark_eV": -1.2}, "I 5p": {"electrons_per_atom": 5.3, "centre_eV": -1.76, "lower_mark_eV": -4.2, "upper_mark_eV": -0.3}}, "shares_within_0.3_eV_of_the_valence_band_top_percent": {"I 5p": 95, "Pt 5d": 4, "the rest": 1}, "shares_within_0.3_eV_of_the_conduction_band_bottom_percent": {"I 5p": 66, "Pt 5d": 29, "the rest": 4}, "shares_of_the_highest_filled_state_percent": {"I 5p": 99, "the rest": 1}, "shares_of_the_lowest_empty_state_percent": {"I 5p": 64, "Pt 5d": 31, "the rest": 5}}, "ground_state": {"method": "r²SCAN+rVV10", "program": "our DFT code", "energy_above_hull_meV_per_atom": 0, "magnetic_order": "none"}, "run_times": {"this_property": ["Our DFT code, r²SCAN+rVV10 single point with density of states (9 atoms, 5×5×5 k-mesh, 10×10×10 k-mesh for the density of states): 31 s on 16 vCPUs (Intel Xeon)."]}}